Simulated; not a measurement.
{"defect": "Al in place of Zn", "place": "6.9 Å into the amorphous InGaZn₄O₇ from interface 2, amorphous InGaZn₄O₇ over amorphous Al₂O₃", "stack": "amorphous Al₂O₃ on amorphous InGaZn₄O₇", "series": ["Al on the Zn site of amorphous InGaZn₄O₇ in a stack of amorphous Al₂O₃ on amorphous InGaZn₄O₇, by its depth at interface 2, amorphous InGaZn₄O₇ over amorphous Al₂O₃"], "model": "The clean cell has 273 atoms and is 11.0 × 11.0 Å in the plane. It repeats 14 Å of amorphous InGaZn₄O₇ and 11 Å of amorphous Al₂O₃, with no vacuum. The periodic stack has 14 Å of amorphous InGaZn₄O₇ and 11 Å of amorphous Al₂O₃, with two abrupt interfaces and no hydrogen. Both glasses were melted and quenched together, with walls to keep their cations from mixing, on the learned potential NEP89, and then annealed on the learned potential PET-MAD, while a restraint kept the layers from polarising along the normal. This one was chosen from 10 that r²SCAN relaxed, by their energies, gaps, built-in fields and odd coordinations. r²SCAN aged it by keeping whichever of 490 local disturbances lowered it, and relaxed its atoms and its period at a fixed area. The disorder of so small a cell leaves a built-in field of about 0.6 V/nm in the amorphous Al₂O₃, in r²SCAN. It is one model of many possible local structures.", "method": "Plane-wave PAW DFT in our DFT code, with waves that fade out about a cutoff of 510 eV and end at 561, the one k-point (¼, ¼, ¼) and 0.01 eV of Gaussian smearing. The meta-GGA r²SCAN and the screened hybrid HSE06 each relaxed all the atoms, at a fixed lattice. The learned potential PET-MAD, which knows no charge, relaxed 52 starts near this site and proposed 16 forms. Rough neutral single points, and then the relaxed states' orbitals, suggested which charges could be stable with the Fermi level between about -0.3 and 2.7 eV on HSE06's scale below. No charge past ±4 was tried, nor past ±2 in a cell that differs from the clean one only by an O atom or an added H. r²SCAN relaxed the likeliest forms, and some that were built by rule, with the charge +3, +2, +1 or 0. In each charge that it held, it also relaxed any new form among the lowest two that another learned potential found from those forms and 32 or more distortions. That search had two rounds, whose starts and forms are counted together, repeats included. The second had more and other distortions, and handed up to twice as many forms to r²SCAN. HSE06 relaxed the lowest of them and further starts, with the charge +1 or 0. Each charge's lowest state was then solved again, in every functional, with a free spin and a search for lower electronic states. A charge counts only if it stays at the defect. Its periodic images are removed by this study's own solution of Komsa and Pasquarello's model, with a Gaussian charge and a fitted dipole between layers of calculated permittivity, lined up at the far atoms. As a check, HSE06 relaxed each state again in a cell of twice the area, without that search. A layer's band edges are calculated apart, in the same functional on a k-mesh, and lined up by the potential at its inner atoms. They are the bulk material's, and lack a thin layer's confinement, though a monolayer's are those of the lone sheet. A crystal's have r²SCAN's shift from spin–orbit coupling, which nothing else has, and a glass's lie in the tails of its bands. No energy has vibrations or temperature.", "known_errors": "Against 10 measured levels of dangling bonds at Si and SiC under SiO₂, HSE06 was 0.58 eV off on average (28% of the gap). That failed our check, as it did no better between like cases than predicting no change. On Si its +1/0 levels were on average 0.31 eV too low (28%), and its 0/−1 levels 0.13 eV too high (12%). On SiC those of a C adatom over a second-layer C, which may not be the measured centre, were 2.01 eV too high (62%). Against 46 measured levels of main-group defects in bulk crystals, placed in the middle of such stacks' channels, HSE06 gave a value for 43, and was 0.13 eV off on average (7% of the gap). That missed our marks, but beat predicting no change between like cases. Against 24 measured levels of transition metals placed likewise, HSE06 was 0.18 eV off on average (13% of the gap). That passed our check. Against 9 measured levels in insulators, which are less surely assigned, HSE06 gave a value for 7, and was 0.54 eV off on average (8% of the insulator's calculated gap), mostly too low. That missed our marks, but beat predicting no change between like cases. Against 36 measured valence offsets at insulators, HSE06 was 0.73 eV off on average (36% of their size), mostly too low. That missed our marks, but beat predicting no change between like cases. HSE06's isotropic hyperfine couplings were a median of 22% from 9 measured ones. That missed our marks, but beat predicting no change between like cases. A 4×4 k-mesh moved r²SCAN's formation energies of seven defects by up to 0.03 eV (about 1%) in a stack on Si that is 12 Å wide, and a Si vacancy's by 0.18 eV (about 5%) in one of 11 Å. The search for forms had one round unless the method says two, and it can miss a lower one, above all in a glass. After one round, a harder search put some charge over 0.1 eV lower in r²SCAN in 18 of 70 random defects, by 0.55 eV on average (19% of those formation energies) and up to 1.3. After two, a third round did so in 8 of 50 others, by 0.47 eV on average (23% of those formation energies) and up to 1.0. A state with fewer than two unpaired electrons had our DFT code's light search for lower electronic states, and its standard one lowered none of 180 such states. In 139 defects, VASP's r²SCAN levels on the same structures differed by 0.02 eV on average (0.8% of the first layer's HSE06 gap).", "notes": ["None of the other charges that were tried gave HSE06 a deep level in that range. This cell can't show a shallow level."], "conventions": "Edges, levels and orbitals count from each functional's own valence edge of amorphous InGaZn₄O₇, where that layer comes nearest to the defect. A formation energy has the Fermi level there, and exchanges atoms with fcc Al and hcp Zn. A solid element has its r²SCAN structure, a dense k-mesh, and no spin unless it's Cr, Mn, Fe, Co or Ni. A hybrid's energy for a metal is a doubtful zero, as the program often warned there of an unstable state, and its search lowered Co and Ni by 0.1 to 0.3 eV an atom. Atoms keep their numbers in the clean stack. The near atoms' places count from the defect's centre, with z across the layers. Each is at its periodic image nearest that, so a bond may cross the cell's edge. An IAO charge is an atom's charge in our DFT code's intrinsic atomic orbitals.", "the_site_in_the_clean_stack_in_HSE06": {"atoms": [{"atom": "Zn65", "bonds_angstrom": ["O 1.929", "O 1.971", "O 2.006", "O 2.081"], "bond_angles_degrees": [88.6, 91.3, 96.5, 106.8, 118.3, 141.3], "iao_charge": 1.46}]}, "band_edges_eV": {"HSE06": {"amorphous InGaZn₄O₇": {"valence": 0.0, "conduction": 2.47}, "amorphous Al₂O₃": {"valence": -0.3, "conduction": 5.14}}, "HISS": {"amorphous InGaZn₄O₇": {"valence": 0.0, "conduction": 3.4}, "amorphous Al₂O₃": {"valence": -0.39, "conduction": 6.11}}, "TASK": {"amorphous InGaZn₄O₇": {"valence": 0.0, "conduction": 2.25}, "amorphous Al₂O₃": {"valence": -0.48, "conduction": 5.64}}, "r²SCAN": {"amorphous InGaZn₄O₇": {"valence": 0.0, "conduction": 1.32}, "amorphous Al₂O₃": {"valence": -0.32, "conduction": 4.06}}}, "lowest held charges as the Fermi level rises through the gap of amorphous InGaZn₄O₇": {"HSE06": ["+1"], "HISS": ["+1"], "TASK": ["+1"], "r²SCAN": ["+1"]}, "charge_states": [{"charge": "+1", "formation_energy_eV": {"HSE06": -6.09, "HISS": -6.89, "r²SCAN": -5.2}, "in_HSE06": {"net_spin_moment_mu_B": 0, "atoms": [{"atom": "Al274", "bonds_angstrom": {"O138": 1.749, "O136": 1.774, "O92": 1.779, "O76": 1.827}, "bond_angles_degrees": [96.5, 100.9, 104.2, 107.5, 115.8, 127.6], "iao_charge": 1.14}, {"atom": "In16", "bonds_angstrom": {"O86": 2.036, "O83": 2.062, "O99": 2.149, "O97": 2.2}, "bond_angles_degrees": [82.3, 94.3, 96.0, 105.0, 114.8, 152.0], "iao_charge": 1.15, "iao_charge_in_the_clean_stack": 1.14}, {"atom": "O271", "bonds_angstrom": {"Zn32": 2.015, "In13": 2.091, "In19": 2.207}, "bond_angles_degrees": [92.3, 115.8, 135.7], "iao_charge": -0.98, "iao_charge_in_the_clean_stack": -0.96}], "new_bonds_angstrom": {"O76–Al274": 1.83, "O92–Al274": 1.78, "O136–Al274": 1.77, "O138–Al274": 1.75}, "broken_bonds_angstrom": {"In16–O271": 2.8}, "largest_move_of_a_host_atom_angstrom": {"within 5 Å": 0.38, "beyond": 0.14}, "included_correction_for_periodic_images_eV": 0.09, "near_atoms_angstrom": {"Al274": [0.0, 0.0, 0.0], "O138": [0.43, -0.77, 1.51], "O136": [-1.25, -1.06, -0.69], "O92": [1.09, 0.48, -1.32], "O76": [-1.05, 1.49, 0.14], "Zn30": [-2.32, 0.59, -1.15], "Zn54": [-1.33, -2.81, 0.17], "Zn49": [-2.26, 1.4, 1.7], "Zn32": [-0.2, 0.86, -3.06], "O98": [1.71, 2.68, 0.25], "Ga6": [2.11, -0.78, -2.29], "Zn46": [0.53, 2.61, 1.94], "Zn33": [-1.2, -1.86, -2.52], "O111": [-2.66, -0.49, 2.0], "Zn23": [-0.79, -0.46, 3.24], "O200": [2.37, -2.19, -1.16], "In13": [0.0, 3.43, -0.73], "O271": [-0.77, 2.72, -2.54], "O86": [-1.87, 4.8, -0.82], "In16": [-3.17, 4.13, -2.24], "In19": [-0.77, 3.4, -4.63], "O83": [-4.34, 2.66, -3.09], "O97": [-1.7, 5.04, -3.59], "O99": [-4.6, -5.28, -2.47]}}, "change of HSE06's formation energy in a cell of twice the area, eV": -0.02, "higher_forms_without_the_electronic_search": {"r²SCAN": [{"eV_higher": 0.26, "net_spin_moment_mu_B": 0, "new_bonds_angstrom": {"O76–Al274": 1.86, "O92–Al274": 1.82, "O98–Al274": 2.12, "O136–Al274": 1.9, "O138–Al274": 1.8}, "broken_bonds_angstrom": {"Zn41–O98": 2.84}}, {"eV_higher": 0.39, "net_spin_moment_mu_B": 0, "new_bonds_angstrom": {"In13–O92": 2.26, "Zn30–O271": 1.97, "O76–Al274": 1.79, "O111–Al274": 1.84, "O136–Al274": 1.71, "O138–Al274": 1.71}, "broken_bonds_angstrom": {"Ga11–O131": 3.3, "In13–O86": 3.66, "In19–O271": 3.08, "Zn23–O111": 2.6, "Zn30–O136": 2.58, "Zn32–O271": 2.77, "Zn33–O85": 2.55, "Zn64–O90": 2.58}}, {"eV_higher": 0.81, "net_spin_moment_mu_B": 0, "new_bonds_angstrom": {"O92–Al274": 1.81, "O136–Al274": 1.77, "O138–Al274": 1.74, "O200–Al274": 1.93}, "broken_bonds_angstrom": {"In16–O271": 2.78}}]}}], "to_add_to_HSE06's_formation_energies_eV": {"with Al from amorphous Al₂O₃ that is in equilibrium with the element O": 7.49}, "charges_tried_and_not_held": {"HSE06": {"0": "an electron lay in the stack's own empty states, wholly or in part"}, "r²SCAN": {"+3": "a hole lay in the stack's own filled states, wholly or in part", "+2": "the charge or a change of bonds went elsewhere in the stack", "0": "an electron lay in the stack's own empty states, wholly or in part"}}, "agreement_of_the_functionals": {"formation_energies_of_one_sign": "1 of 1"}, "run_times": ["r²SCAN relaxation in our DFT code, 12 runs (273 atoms): 41 to 1,180 s each on 16 vCPUs (AMD EPYC, AMD EPYC 9755, Intel Xeon).", "search of the defect's forms with the learned potential PET-MAD, 2 runs (273 atoms): 218 to 327 s each on 16 vCPUs (AMD EPYC).", "r²SCAN single point with a search for lower states in our DFT code, 2 runs (273 atoms): 156 to 263 s each on 16 vCPUs (AMD EPYC, Intel Xeon).", "r²SCAN rough single points on the proposed forms in our DFT code, 2 runs (273 atoms): 215 to 510 s each on 16 vCPUs (Intel Xeon).", "r²SCAN relaxation in our DFT code (273 atoms): 18 s on one H100.", "relaxations with a learned potential, and not DFT, 2 runs (273 atoms): 10 to 17 s each on one shared H100.", "HSE06 relaxation in our DFT code, 2 runs (273 atoms): 400 to 566 s each on 16 vCPUs (AMD EPYC, Intel Xeon).", "HSE06 single point with a search for lower states in our DFT code, 2 runs (273 atoms): 607 to 756 s each on 32 vCPUs (AMD EPYC).", "HSE06 relaxation in our DFT code (273 atoms): 984 s on 32 vCPUs (AMD EPYC 9755).", "HISS single point with a search for lower states in our DFT code, 2 runs (273 atoms): 625 to 848 s each on 32 vCPUs (AMD EPYC).", "TASK single point with a search for lower states in our DFT code, 2 runs (273 atoms): 135 to 283 s each on 16 vCPUs (AMD EPYC, Intel Xeon).", "HSE06 relaxation in our DFT code (546 atoms): 30 s on one H200.", "HSE06 relaxation in our DFT code (546 atoms): 48 s on one H100."]}